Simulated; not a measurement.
{"formula": "Sc3CrO6", "space_group": "R-3", "property": "relaxed structure and ground state", "method": {"name": "MS2", "program": "VASP 6.6.1", "in_general": "The crystal is relaxed with density functional theory in VASP, a plane-wave PAW code, using MS2, a meta-GGA functional, with spin. DFT starts from a learned potential's guess (PET-MAD or PET-OMat) where that lies near the starting structure, and from the starting structure too where the guess goes far. A few collinear magnetic orders are tried wherever a moment survives, and the relaxation keeps the starting symmetry unless such an order lowers it. All this is at 0 K, for perfectly ordered crystals, without zero-point energy, spin–orbit coupling, a Hubbard U or long-range dispersion forces. VASP gives the energies, forces and stresses, and our own optimiser moves the atoms and the cell, with the stress corrected for the finite cutoff. In our tests, runs on one structure settled in states up to 0.17 eV per atom apart, and volumes were up to 8% too small."}, "caution": "Some of these results are doubtful; see the notes after them.", "structure": {"cell": {"a": 8.767, "c": 10.219}, "sites": [["Sc", "18f", 0.0429, 0.2674, 0.2048], ["Cr", "3a", 0, 0, 0], ["Cr", "3b", 0, 0, 0.5], ["O", "18f", 0.0248, 0.2086, 0.401], ["O", "18f", 0.0275, 0.1868, 0.8787]], "relaxed_in": "MS2", "starting_structure": "a calculated one from the Alexandria database", "before_relaxation": {"space_group": "R-3", "cell": {"a": 8.86, "c": 10.345}, "sites": [["Sc", "18f", 0.0423, 0.267, 0.2058], ["Cr", "3a", 0, 0, 0], ["Cr", "3b", 0, 0, 0.5], ["O", "18f", 0.025, 0.2104, 0.4011], ["O", "18f", 0.0273, 0.1868, 0.8772]]}}, "values": {"volume_Å3_per_atom": 11.34, "density_g_per_cm3": 4.14, "formation_energy_eV_per_atom": -3.365, "band_gap_eV": 2.98, "least_direct_gap_eV": 3.14, "magnetic_order": "ferromagnetic", "net_spin_moment_μB_per_formula_unit": 3.0, "largest_atomic_spin_moment_μB": 2.4}, "notes_on_the_results": {"notes": ["Relaxed Sc₃CrO₆: space group R-3, 20 atoms in the primitive cell, 11.34 Å³ per atom, 4.14 g/cm³", "Neighbours: Sc has 6 O at 2.06 to 2.17 Å. Cr1 has 6 O at 1.97 Å [CrO₆ octahedron, angles 85 to 95°]. Cr2 has 6 O at 2.00 Å [CrO₆ octahedron, angles 83 to 97°]. O1 has 1 Cr at 2.00 Å and 3 Sc (1 at 2.06 and 2 at 2.17 Å). O2 has 1 Cr at 1.97 Å and 3 Sc (1 at 2.09, 1 at 2.10 and 1 at 2.14 Å). The shortest Sc–Cr distance is 3.02 Å and Sc–Sc 3.23 Å.", "Formation energy: −3.365 eV per atom, from hcp Sc (space group P6_3/mmc, ferromagnetic in MS2, unlike the real metal), antiferromagnetic bcc Cr (space group Im-3m) and O₂ molecules.", "Magnetism: undecided, since the lowest states are too close to rank with confidence. One has a net moment of 1.5 μB per formula unit, and the results here are for another, which is ferromagnetic, with a net moment of 3.00 μB per formula unit (μ₀M = 0.308 T). The moments within atomic spheres, whose radii are about 0.4 of each atom's shortest bond and so grow with it, are Cr1 2.33, Cr2 2.40 μB.", "No state is clearly lower than this one, of those found from eight collinear starts. On the structure relaxed from parallel spins, rougher runs with fewer k-points give the states these energies in meV per Cr, by the share of pairs that are opposed: half of Cr1–Cr2 at 5.11 Å, half at 5.34 Å and none of Cr2–Cr2 at 6.10 Å, −10.0; none of Cr1–Cr2 at 5.11 Å, 2/3 at 5.34 Å and 2/3 of Cr2–Cr2 at 6.10 Å, −8.4; all of Cr1–Cr2 at 5.11 Å, 1/3 at 5.34 Å and 2/3 of Cr2–Cr2 at 6.10 Å, −8.3; parallel, 0. With the full k-points, and relaxed only where that promised a gain, the best other state lies 1.5 meV per Cr lower. That is within these runs' error, and here parallel spins are shown. The gap depends on the order: in MS2 and on the same k-points, the other state, with a net moment of 1.5 μB per formula unit, has a gap that is 0.14 eV wider. The list leaves out further states, from −6.8 up.", "The rougher runs and the final ones disagree by far more than their k-points explain, so they probably reached different fillings of the orbitals. So the differences from parallel spins in the list aren't couplings of the spins and aren't counted as such, and the order is in doubt.", "Band gap (MS2): 2.98 eV, from the top of the valence bands at the zone-boundary point k = (0.5, 0.5, 0) in the majority spin to the bottom of the conduction bands at Γ in the other. The least direct gap within one spin is 3.14 eV, at a point near k = (0.02, 0.46, 0.94). Here k is in the reciprocal axes of the conventional cell."], "on_the_method": {"caveats": ["The rougher runs and the final ones disagree by far more than their k-points explain, so they probably reached different fillings of the orbitals. So the differences from parallel spins in the list aren't couplings of the spins and aren't counted as such, and the order is in doubt."]}}, "run_times": {"this_calculation": ["The learned potential PET-OMat, first guess at the structure, which DFT may not use (20 atoms): 12 s on 4 vCPUs (AMD EPYC).", "VASP, MS2 single point, 6 runs (20 atoms, light settings): from 6.2 min (3×3×3 k-mesh, spin-polarised) to 17 min (3×3×3 k-mesh) on 4 vCPUs (AMD EPYC), summing to 60 min.", "VASP, MS2 single point, 7 runs (spin-polarised): from 10 min (20 atoms, 128 k-points) to 34 min (80 atoms, 8 k-points, light settings) on 16 vCPUs, summing to 1.8 h.", "VASP, MS2 single point, 4 runs (spin-polarised): from 42 min (40 atoms, 64 k-points) to 2.7 h (80 atoms, 24 k-points) on 32 vCPUs (AMD EPYC), summing to 6.6 h.", "The learned potential PET-OMat, finite-difference Hessian to precondition DFT's relaxation (20 atoms): 11 s on 4 vCPUs (AMD EPYC).", "VASP, MS2 relaxation (20 atoms, 3×3×3 k-mesh, spin-polarised, 3 steps): 13 min on 16 vCPUs (AMD EPYC).", "VASP, MS2 single point with band energies (20 atoms, 128 k-points, bands at 133 k-points, spin-polarised): 57 min on 16 vCPUs (AMD EPYC).", "Together these used 263 vCPU-hours."]}}